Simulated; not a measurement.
{"formula": "PuFeC2", "space_group": "P4/nmm", "property": "relaxed structure and formation energy", "method": {"name": "r²SCAN", "program": "dft", "known_error": "On compounds of Pa to Cm in our tests, with or without rVV10, it missed over 50 measured formation enthalpies by 0.07 to 0.08 eV per atom and 147 volumes by 2.2% on average."}, "notes": ["The values with spin–orbit coupling rest on a further run, with no atom moved and the spins started along c. All the others leave it out. With Pa to Cm we haven't tested the coupling's effect on the formation energy against measurement, and it can differ much between functionals and between programs.", "The hull is built from a list of measured and predicted phases of these elements, in the same method. Most of those were relaxed by a learned potential and then loosely by DFT, which in a few left the potential's cell as it was.", "In our tests the cohesive energies of 22 transition metals missed by 0.4 eV per atom on average, and a compound carries its elements' errors in proportion.", "In our tests the cohesive energies of Th to Cm missed by up to 1 eV per atom.", "The density takes Pu's mass number as 244.", "The states at the Fermi level are averaged over about 0.1 eV.", "A label such as C1 counts that element's sites, in the structure's order.", "A real form can lie above another if it is made at high pressure or temperature. DFT can also misrank two forms, as r²SCAN puts rutile above anatase, and hcp Co above bcc.", "r²SCAN puts the magnetic metals Cr, Fe and Co too low in energy beside many of their compounds, so one that has been made can seem unstable, most of all where that element is among its competing phases. In our tests, the formation energies of CoSb, Co₂P, Zr₂Co, HfCo₂, FeGe, FeSi and Cr₃Si lay about 0.1 to 0.2 eV per atom above measured ones, but those of Pt's alloys with Cr or Fe (CrPt₃, FePt, FePt₃ and Fe₃Pt) lay about as far below.", "A partly filled 5f shell has several states in r²SCAN, and a calculation can end in one that is up to 0.1 eV per atom above the lowest, with another gap and another ranking of the magnetic orders. In our tests, r²SCAN's volumes for metals with moments on plutonium ran from 6% too small to 10% too large.", "The moments on plutonium are the spins alone, without the orbital moment, which opposes the spin and is usually as large or larger. The real moments on plutonium, and their order, may be quite different, and in many such metals they vanish. With five 5f electrons plutonium's real moment is about 1 μB at most, and with six it is zero, so a larger spin here doesn't mean a larger real moment.", "Plutonium has no stable isotope, so this crystal is radioactive.", "DFT can miss strong correlation in the 5f bands of plutonium, so the real states at the Fermi level may be quite different.", "r²SCAN can give a metal moments that are too large, or that the real one lacks, and can choose the wrong order."], "caution": "Some of these results are doubtful; see the notes after them.", "structure": {"origin_choice": 2, "cell": {"a": 3.53, "c": 7.599}, "sites": [["Pu", "2c", 0.25, 0.25, 0.3325], ["Fe", "2a", 0.75, 0.25, 0], ["C", "2c", 0.25, 0.25, 0.646], ["C", "2c", 0.25, 0.25, 0.8343]], "relaxed_in": "r²SCAN", "before_relaxation": {"source": "a calculated one from the Materials Project", "left_out_as_compressed": true, "compared_with": "the relaxed cell, which is over 3% larger"}}, "values": {"formation_energy_eV_per_atom": -0.106, "energy_above_hull_meV_per_atom": 90, "cohesive_energy_eV_per_atom": 5.89, "band_gap_eV": 0.0, "states_at_fermi_level_per_eV_per_atom": 0.46, "unenhanced_sommerfeld_coefficient_mJ_per_K2_per_mol_of_atoms": 1.07, "density_g_per_cm3": 11.36, "volume_Å3_per_atom": 11.84, "magnetic_order": "antiferromagnetic", "kind_of_order_is_decided_in_this_method": true, "net_moment_μB_per_formula_unit": 0.0, "formation_energy_with_spin_orbit_eV_per_atom": -0.133, "band_gap_with_spin_orbit_eV": 0.0, "states_at_fermi_level_with_spin_orbit_per_eV_per_atom": 0.47, "dimensions_of_bonding": 3, "is_polar": false, "nearest_neighbours_Å": {"C–C": 1.43, "Fe–C": 2.17, "Pu–C": 2.38}, "neighbours": {"Pu": "9 C (1 at 2.38, 4 at 2.50 and 4 at 2.80 Å), 4 Fe at 3.08 Å and 8 Pu (4 at 3.53 and 4 at 3.57 Å)", "Fe": "4 C at 2.17 Å, 4 Fe at 2.50 Å and 4 Pu at 3.08 Å [FeC₄ tetrahedron]", "C1": "1 C at 1.43 Å and 5 Pu (1 at 2.38 and 4 at 2.50 Å)", "C2": "1 C at 1.43 Å, 4 Fe at 2.17 Å and 4 Pu at 2.80 Å"}, "lowest_mixture_of_other_formulas": [{"formula": "PuC2", "space_group": "C2/m", "share_of_atoms": 0.75, "formation_energy_eV_per_atom": -0.261, "structure_is_from": "the Materials Project"}, {"formula": "Fe", "share_of_atoms": 0.25}], "energy_above_that_mixture_meV_per_atom": 90}, "notes_on_the_results": {"notes": ["DFT reaches this structure both by itself and after a learned potential has taken the relaxation's first steps. No distortion of lower symmetry was looked for, except any that an order of spins or orbitals brings, so the crystal may be unstable against one.", "Through its 9 C, Pu shares faces with 4 Pu, edges with 8 Pu and 4 Fe, and corners with 8 Fe. Through its 4 C, Fe shares edges with 4 Pu and 4 Fe, and corners with 8 Pu and 4 Fe (Fe–C–Fe 109°).", "The formation energy is relative to distorted δ-Pu (not its usual form, antiferromagnetic in r²SCAN, unlike the real metal), ferromagnetic bcc Fe and graphite.", "Another structure of this formula, one built by analogy in space group Amm2, lies 20 meV per atom below the crystal. That structure has a formation energy of −0.126 eV per atom and 12.6 Å³ per atom, and is listed with 4 atoms in its primitive cell. On its own mesh of k-points, that structure's gap is zero in r²SCAN.", "The relaxed crystal is itself among the listed phases, one from the Materials Project, and the Materials Project or the COD lists a sample in its space group.", "In its magnetic order, a distortion strains the crystal by up to 2.0% and shifts atoms by up to 0.04 Å, which is averaged out in the structure that is given."]}, "run_times": {"relaxation_and_ground_state": ["r²SCAN single point, 15 runs (spin-polarised): from 18 s (8 atoms, 100 k-points) to 2.2 min (8 atoms, 486 k-points, light settings) on 4 vCPUs (AMD EPYC), summing to 13 min.", "r²SCAN single point, 13 runs (16 atoms, spin-polarised): from 19 s to 2.9 min (both of those: 256 k-points, light settings) on 16 vCPUs (AMD EPYC), summing to 11 min.", "r²SCAN relaxation, 9 runs (spin-polarised): from 62 s (8 atoms, 432 k-points, 8 steps) to 11 min (16 atoms, 480 k-points, 6 steps) on 16 vCPUs (AMD EPYC), summing to 43 min.", "r²SCAN relaxation (8 atoms, 192 k-points, spin-polarised, 6 steps): 86 s on 4 vCPUs (AMD EPYC).", "r²SCAN single point with band energies (16 atoms, 480 k-points, bands at 342 k-points, spin-polarised): 86 s on 16 vCPUs (AMD EPYC).", "r²SCAN single point with density of states (16 atoms, 120 k-points, 960-point k-mesh for the density of states, spin-polarised): 39 s on 16 vCPUs (AMD EPYC).", "r²SCAN+SOC single point with density of states (16 atoms, 120 k-points, 960-point k-mesh for the density of states): 9.0 min on 16 vCPUs (AMD EPYC).", "Together these used 18 vCPU-hours."]}}